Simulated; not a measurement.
{"formula": "CaAuZn", "space_group": "Pnma", "property": "Bader charges", "method": {"name": "r²SCAN, with Bader's analysis of the density", "program": "our DFT code", "known_error": "In our tests on over 100 crystals, our DFT code's and VASP's mean charges of an element differed by 0.01 e in the median, and by about 0.3 e at most, in perchlorates, where our DFT code's match a calculation with all the electrons."}, "notes": ["A Bader charge is not an oxidation state: in a salt it's usually smaller, and in an alloy it also counts how the atoms share the space.", "Our own script averages the atoms' charges, and gives any maximum of the density on a bond between two like atoms of a non-metal or metalloid to those atoms.", "Electrons between the atoms, as in an electride, count as an atom's unless the density has a maximum there.", "The values leave out spin–orbit coupling."], "caution": "The crystal's structure or ground state is in some doubt; see the notes after the results.", "structure": {"cell": {"a": 7.226, "b": 4.479, "c": 7.821}, "sites": [["Ca", "4c", 0.0091, 0.25, 0.1957], ["Au", "4c", 0.2887, 0.25, 0.9004], ["Zn", "4c", 0.1705, 0.25, 0.5769]], "relaxed_in": "r²SCAN", "starting_structure": "a calculated one from the Alexandria database"}, "values": {"mean_charges_e": {"Ca": 1.41, "Au": -1.41, "Zn": 0.01}, "mean_basin_volumes_Å3": {"Ca": 14.0, "Au": 31.1, "Zn": 18.2}}, "ground_state": {"method": "r²SCAN", "program": "our DFT code", "energy_above_hull_meV_per_atom": 0, "magnetic_order": "none"}, "notes_on_the_results": {"notes": ["The remaining notes are on the crystal's structure and ground state.", "Learned potentials relaxed some other structures of this formula and put them higher, and DFT didn't calculate them, so one may still be lower."]}, "run_times": {"this_property": ["Our DFT code, r²SCAN single point with Bader charges (12 atoms, 360 k-points): 11 s on 16 vCPUs (AMD EPYC)."]}}